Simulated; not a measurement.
{"title": "First ligand exchange, on α-cristobalite SiO₂(101) with 4.9 single silanols per nm²: B(NMe₂)₃ binds at O–H and loses NMe₂ as HNMe₂", "sort": "first ligand exchange", "process": "Steps of this sort occur in a precursor's half-cycle of atomic layer deposition. These molecules and this surface are one of many combinations that were calculated for comparison, and need not be a working process.", "equation": "O–H* + B(NMe₂)₃ → O–B(NMe₂)₂* + HNMe₂", "notation": "A star marks what is bound to the surface. NMe₂ is dimethylamido.", "surface": "α-cristobalite SiO₂(101) with 4.9 single silanols per nm²", "molecules": ["B(NMe₂)₃, tris(dimethylamino)borane", "HNMe₂, dimethylamine"], "series": [{"series": "on several surfaces: B(NMe₂)₃ binds at X–H and loses NMe₂ as HNMe₂", "what_changes": "the surface", "here": "α-cristobalite SiO₂(101) with 4.9 single silanols per nm²"}, {"series": "on α-cristobalite SiO₂(101) with 4.9 single silanols per nm²: M(NMe₂)₃ binds at O–H and loses NMe₂ as HNMe₂", "what_changes": "the central atom M", "here": "B"}, {"series": "on α-cristobalite SiO₂(101) with 4.9 single silanols per nm²: BL₃ binds at O–H and loses L as HL", "what_changes": "the ligand L", "here": "NMe₂"}], "method": {"slab": "The slab was cut from the bulk crystal, with two sheets of tetrahedra. Its lowest layers are held at the bulk's places, and their cut bonds are capped with H. Its top was annealed with the learned potential PET-MAD-S 1.6, and r²SCAN+rVV10 then chose among several forms. The cell has r²SCAN+rVV10's own lattice constants. For this record DFT relaxed all but the 40 held atoms of the slab's 112 (Si₃₂H₁₆O₆₄), in a periodic cell of 12.86 by 12.86 Å at 99° (1.63 nm²) that is 25 Å high. Any DFT that went into making the slab beforehand, as for its lattice constants, was done in our DFT code, another plane-wave PAW code.", "dft": "Plane-wave PAW DFT in VASP 6.6.1, with a cutoff of 500 eV, the Γ point alone, Gaussian smearing of 0.01 eV and a dipole correction. Each gas is one molecule in a box, at the same cutoff. The PAW datasets are VASP's B_GW, C_GW_new, H_GW, N_GW_new, O_GW_new and Si, whose projectors are applied in real space on slabs. Structures were converged on r²SCAN+rVV10's own forces, to 0.03 eV/Å unless a doubt says otherwise, by our optimiser, in which a learned potential only chooses the next point. Each energy is then a single point from a fresh start, with its total moment held at a whole number. Where a closed shell on a slab had orbitals that polarise easily, or a narrow gap, a start with opposed moments was tried too, and a triplet if that won, if the gap was narrow or, in r²SCAN+rVV10, if one atom had filled and empty levels close together. A molecule with a small gap was tried at other total moments. Other methods began from r²SCAN+rVV10's moments, and on a slab kept an open shell's total. The lowest state is given, and that search can miss a lower one. The values in HSE06-D3(BJ), rev-vdW-DF2 and RPBE are such single points on r²SCAN+rVV10's structures, and not those methods' own minima or saddles. RPBE has no dispersion term, so can put a state that dispersion binds, as it does a large adsorbed molecule, far too high. Short launches in RPBE start each run, seed its spins, and print the charges of r²SCAN+rVV10's orbitals, which they then hold still. Their energies and forces, of which VASP can warn, aren't used.", "search": "Paths were searched with the potential PET-MAD (PET-MAD-S 1.6, learned from r²SCAN without spin), with D3(BJ) added. From 8 choices of reacting atoms it relaxed 203 poses with the bonds half made, tried to climb from 30 of them to saddles, and drove the bonds from 20 other starts, and found 45 paths, repeats included. The choices were of these sorts: at an OH bonded to one Si, with that group's own hydrogen; at an OH bonded to one Si, with the proton of a neighbour, an OH bonded to one Si. A second learned potential made 142 further searches for saddles and relaxed 200 poses of the adsorbed gas. The path that is given began as the second potential's proposal. 9 of the lowest paths were then tried in DFT. The record gives one that runs downhill from the gas if there is one, and otherwise the lowest, preferring those without side reactions. Each saddle has a negative curvature in DFT, and was followed down on both sides. A lower path, or another reaction altogether, may exist. Any barrier between the gas and the path's start wasn't searched for in DFT.", "clusters": "A value “on a cluster” is the slab's in HSE06-D3(BJ), plus the named method's less HSE06-D3(BJ)'s on C6H22BN3OSi, which is cut from each structure around the reacting atoms, with H on its 3 cut bonds. A gas is its own cluster. Those runs are PySCF's, all-electron and scalar-relativistic (X2C), with density fitting and no counterpoise correction. The functionals are in x2c-TZVPPall with added diffuse functions, and the VV10 and rVV10 terms are evaluated on densities that were converged without them. Whatever the cluster leaves out, such as most of a molecule's binding by dispersion, stays the hybrid's. As a test of the cut, the change from r²SCAN+rVV10 to HSE06-D3(BJ) in the barrier differs by 0.03 eV between cluster and slab, or 5% of that value. In six other cases, ωB97M-V's values on a cluster lay a mean 0.07 eV (6%) from its values on the whole slab in our DFT code, mostly binding more, and 0.19 eV (25%) for one adsorption.", "zero_point_terms": "They are harmonic, from the vibrations of 15 atoms at and around the reacting bonds, with all the others held. Each is for r²SCAN+rVV10's own states, and needn't suit a method whose value is between others. None is given for a value whose free molecule isn't wholly among those atoms. DFT's are from central differences of 0.03 Å, which soften the turning of an X–H, so that a free H₂'s or HF's reads up to about 200i cm⁻¹. "}, "known_errors": ["This sort of step missed our check against measurements. Against 4 measured apparent activation energies, of silanes with silica's OH and of water with Al–CH₃, with zero-point terms added, r²SCAN+rVV10 was off by 0.27 eV on average (31% of their mean size), and too low in 2. On the same structures the error was 0.26 eV (30%) in HSE06-D3(BJ), 0.28 eV (33%) in rev-vdW-DF2, 0.48 eV (56%) in RPBE. Of 5 differences over 0.3 eV between those cases, r²SCAN+rVV10 had the right sign in 3, and was off by 0.45 eV (55%) on average. One reference was measured in supercritical CO₂, and one is our slope through two measured rates. No barrier of a metal precursor, or on a nitride, was checked. As a rough test of energies, one molecule's ligand exchanges in r²SCAN+rVV10 released this share of a whole cycle's measured heat, which includes the film's condensation: 72% for Al₂O₃. These checks, and any counts of repeated searches, are from calculations in our DFT code, another code. On our DFT code's structures for 81 cases, VASP's barriers and energies differed from that code's by a mean 0.016 eV in r²SCAN+rVV10 (1.4% of their mean size), by 0.009 eV or less in HSE06-D3(BJ) and RPBE (under 1%), and by 0.031 eV in rev-vdW-DF2 (3%). In the 38 quickest of 64 cases that were repeated whole, r²SCAN+rVV10's values differed by a median 0.013 eV (1%). But three of those searches ended with another path or site, and had values up to fourfold, or 1.5 eV, apart.", "In 97 random steps of this kind, searched with one potential, a second search with twice the tries found a path more than 0.1 eV lower, or one with no barrier, in 16, where barriers averaged 0.9 eV. Three slower ones hadn't ended, and neither search can find a mechanism that wasn't among its routes.", "In our DFT code, a finer k-mesh moved barriers and reaction energies by under 0.01 eV on average (under 1%), and by 0.17 eV at most.", "Energies are electronic ones, extrapolated to no smearing, with no zero-point, thermal or entropy terms and no spin–orbit coupling. They hold for this slab and coverage, and the slab's size wasn't varied for this case."], "doubts": ["Some of these results are doubtful; see the notes after them."], "reacting_bonds": {"site_and_mechanism": "at an OH bonded to one Si, with that group's own hydrogen", "bonds_to_form": ["H109–N115", "B113–O105"], "bonds_to_break": ["O105–H109"], "bonds_free_to_break_or_stay": ["B113–N115"]}, "outcome": "One saddle was found on the path.", "values": [{"quantity": "barrier", "definition": "The energy of the saddle less that of the path's start.", "eV": {"r²SCAN+rVV10": 0.5, "HSE06-D3(BJ)": 0.61, "rev-vdW-DF2": 0.47, "RPBE": 0.72, "ωB97M-V on a cluster": 0.5}, "agreement": "The slab's 3 methods with dispersion span 0.14 eV, or 28% of r²SCAN+rVV10's value.", "zero_point_term_to_add_eV": {"r²SCAN+rVV10": 0.06}}, {"quantity": "saddle's energy from the gas", "definition": "The energy of the saddle less that of the reactants apart. It's negative where the saddle lies below the gas's level.", "eV": {"r²SCAN+rVV10": -0.33, "HSE06-D3(BJ)": -0.2, "rev-vdW-DF2": -0.29, "RPBE": 1.09, "ωB97M-V on a cluster": -0.3}, "agreement": "The slab's 3 methods with dispersion agree on the sign, and span 0.13 eV, or 39% of r²SCAN+rVV10's value. RPBE, without dispersion, has the opposite sign to r²SCAN+rVV10."}, {"quantity": "reverse barrier", "definition": "The energy of the saddle less that of the path's end.", "eV": {"r²SCAN+rVV10": 0.4, "HSE06-D3(BJ)": 0.49, "rev-vdW-DF2": 0.29, "RPBE": 0.3, "ωB97M-V on a cluster": 0.47}, "agreement": "The slab's 3 methods with dispersion span 0.20 eV, or 50% of r²SCAN+rVV10's value.", "zero_point_term_to_add_eV": {"r²SCAN+rVV10": 0.0}}, {"quantity": "largest rise", "definition": "Each method's own largest rise from one state to a later one, between the reactants and the products, among the states that it calculated. In r²SCAN+rVV10 it's from the path's start to the saddle.", "eV": {"r²SCAN+rVV10": 0.5, "HSE06-D3(BJ)": 0.61, "rev-vdW-DF2": 0.47, "RPBE": 1.09, "ωB97M-V on a cluster": 0.5}, "agreement": "The slab's 3 methods with dispersion span 0.14 eV, or 28% of r²SCAN+rVV10's value.", "zero_point_term_to_add_eV": {"r²SCAN+rVV10": 0.06}}, {"quantity": "adsorption energy", "definition": "The energy of the path's start less that of the reactants apart. It's negative where the gas binds, before it reacts. Only places near the reacting sites were searched.", "eV": {"r²SCAN+rVV10": -0.83, "HSE06-D3(BJ)": -0.81, "rev-vdW-DF2": -0.75, "RPBE": 0.37, "ωB97M-V on a cluster": -0.81}, "agreement": "The slab's 3 methods with dispersion agree on the sign, and span 0.08 eV, or 10% of r²SCAN+rVV10's value. RPBE, without dispersion, has the opposite sign to r²SCAN+rVV10."}, {"quantity": "reaction energy", "definition": "The energy of the products apart less that of the reactants apart. It's negative where the step releases energy. The surface after was relaxed from this path's end, and may not be in its lowest form.", "eV": {"r²SCAN+rVV10": -0.48, "HSE06-D3(BJ)": -0.55, "rev-vdW-DF2": -0.38, "RPBE": -0.08, "ωB97M-V on a cluster": -0.55}, "agreement": "The slab's 3 methods with dispersion agree on the sign, and span 0.17 eV, or 35% of r²SCAN+rVV10's value. RPBE, without dispersion, has the same sign as r²SCAN+rVV10."}, {"quantity": "reaction energy to the lowest product found", "definition": "The same equation's energy, to the lowest product of a separate search over sites and conformers, which a learned potential proposed and DFT relaxed. No path to that product was calculated. This case's series take this value. Its route or site, before it relaxed: at an OH bonded to one Si, with the proton of a neighbour, an OH bonded to one Si. In it O97 is bonded to H109 and Si73; O105 is bonded to B113 and Si81; H109 is bonded to O97; B113 is bonded to O105, N115 and N133.", "eV": {"r²SCAN+rVV10": -0.75, "HSE06-D3(BJ)": -0.77, "rev-vdW-DF2": -0.64, "RPBE": -0.09}, "agreement": "The slab's 3 methods with dispersion agree on the sign, and span 0.13 eV, or 17% of r²SCAN+rVV10's value. RPBE, without dispersion, has the same sign as r²SCAN+rVV10."}, {"quantity": "reaction energy before anything leaves", "definition": "The energy of the path's end less that of the reactants apart.", "eV": {"r²SCAN+rVV10": -0.73, "HSE06-D3(BJ)": -0.69, "rev-vdW-DF2": -0.57, "RPBE": 0.79, "ωB97M-V on a cluster": -0.77}, "agreement": "The slab's 3 methods with dispersion agree on the sign, and span 0.16 eV, or 22% of r²SCAN+rVV10's value. RPBE, without dispersion, has the opposite sign to r²SCAN+rVV10."}, {"quantity": "desorption energy of what leaves", "definition": "The energy of the products apart less that of the path's end. It includes the surface's relaxation afterwards, and no barrier to it was searched for.", "eV": {"r²SCAN+rVV10": 0.26, "HSE06-D3(BJ)": 0.13, "rev-vdW-DF2": 0.2, "RPBE": -0.87, "ωB97M-V on a cluster": 0.22}, "agreement": "The slab's 3 methods with dispersion agree on the sign, and span 0.13 eV, or 50% of r²SCAN+rVV10's value. RPBE, without dispersion, has the opposite sign to r²SCAN+rVV10.", "zero_point_term_to_add_eV": {"r²SCAN+rVV10": -0.09}}], "rate_constants": {"about": "log₁₀ of rates in s⁻¹ over one saddle at one site, by harmonic transition-state theory. Each takes its method's energies, and r²SCAN+rVV10's quantum vibrations of the atoms that the zero-point terms cover, with those under 50 cm⁻¹ raised to that. The spread is that of the methods with dispersion. It isn't the whole error, since tunnelling, other paths, anharmonic motion and the other atoms' entropy are left out. None is given where a barrier is too low for the theory, or from a molecule that the method binds by under 3kT. They haven't been checked against measurements, and aren't rates of growth or etching.", "tables": [{"of": "From the path's start over the saddle. The molecule can desorb instead, so this doesn't rank gases by how readily they react.", "rates": [{"celsius": 100, "log10_per_second": {"r²SCAN+rVV10": 4.7, "HSE06-D3(BJ)": 3.2, "rev-vdW-DF2": 5.1, "RPBE": null, "ωB97M-V on a cluster": 4.7}, "spread_in_decades": 1.9}, {"celsius": 200, "log10_per_second": {"r²SCAN+rVV10": 6.3, "HSE06-D3(BJ)": 5.1, "rev-vdW-DF2": 6.6, "RPBE": null, "ωB97M-V on a cluster": 6.3}, "spread_in_decades": 1.5}, {"celsius": 300, "log10_per_second": {"r²SCAN+rVV10": 7.4, "HSE06-D3(BJ)": 6.4, "rev-vdW-DF2": 7.6, "RPBE": null, "ωB97M-V on a cluster": 7.3}, "spread_in_decades": 1.2}, {"celsius": 400, "log10_per_second": {"r²SCAN+rVV10": 8.1, "HSE06-D3(BJ)": 7.3, "rev-vdW-DF2": 8.3, "RPBE": null, "ωB97M-V on a cluster": 8.1}, "spread_in_decades": 1.0}]}, {"of": "Backwards from the path's end over the saddle. The molecule can desorb instead, so this doesn't rank gases by how readily they react.", "rates": [{"celsius": 100, "log10_per_second": {"r²SCAN+rVV10": 6.9, "HSE06-D3(BJ)": null, "rev-vdW-DF2": 8.5, "RPBE": null, "ωB97M-V on a cluster": 6.0}}, {"celsius": 200, "log10_per_second": {"r²SCAN+rVV10": 8.1, "HSE06-D3(BJ)": null, "rev-vdW-DF2": null, "RPBE": null, "ωB97M-V on a cluster": 7.4}}, {"celsius": 300, "log10_per_second": {"r²SCAN+rVV10": 8.9, "HSE06-D3(BJ)": null, "rev-vdW-DF2": null, "RPBE": null, "ωB97M-V on a cluster": null}}]}]}, "notes": ["HSE06-D3(BJ)'s exact exchange is on VASP's coarser grid (PRECFOCK = Fast). "], "states": {"about": "All of these are r²SCAN+rVV10's, unless a key names another method. An atom's number is its place in the cell, and a bonded neighbour is any atom within about 1.3 times the sum of the covalent radii, which at a saddle can be a mere contact. Energies count from the surface before the step, with any arriving gas far away. An imaginary wavenumber is from DFT's curvature along a direction that the optimiser's model gave, so its size is roughly a lower limit. Stiff vibrations are the harmonic ones above 1300 cm⁻¹, of the atoms around the reacting bonds alone. A slab's gap and edges are those of the whole thin slab at its k-points, surface states and underside included, so they aren't the material's own. Where a molecule has no bound empty level, its LUMO is a state of its box. The dipole is the whole cell's, and is positive where its positive end is on top. Bader's charges are from VASP's smooth valence density, in basins that critic2 found, and in tests lay up to 0.23 e from those of our DFT code (about 6% of Si's, and 10% of H's). ", "in_order": [{"state": "the surface before the step", "is": "a minimum", "lengths_Å": {"O105–H109": 0.96}, "stiff_vibrations_per_cm": [3772], "bonded_neighbours_Å": {"O105": "H109 0.96, Si81 1.63", "H109": "O105 0.96"}, "bader_charges_e": {"O105": -1.47, "H109": 0.68}, "gap_eV": {"r²SCAN+rVV10": 6.71, "HSE06-D3(BJ)": 7.75}, "band_edges_from_the_vacuum_eV": {"r²SCAN+rVV10": {"highest_filled": -8.31, "lowest_empty": -1.59}, "HSE06-D3(BJ)": {"highest_filled": -9.19, "lowest_empty": -1.44}}, "dipole_e_Å": -0.1}, {"state": "the arriving gas", "is": "a molecule of BC₆H₁₈N₃", "lengths_Å": {"B113–N115": 1.44}, "bonded_neighbours_Å": {"B113": "N115 1.44, N133 1.44, N124 1.44", "N115": "B113 1.44, C116 1.44, C114 1.44"}, "bader_charges_e": {"B113": 2.23, "N115": -1.54}, "homo_lumo_gap_eV": {"r²SCAN+rVV10": 4.55, "HSE06-D3(BJ)": 4.92}}, {"state": "the path's start", "is": "a minimum", "energy_eV": -0.83, "lengths_Å": {"H109–N115": 1.72, "B113–O105": 3.13, "O105–H109": 1.01, "B113–N115": 1.47}, "bonded_neighbours_Å": {"O105": "H109 1.01, Si81 1.62", "H109": "O105 1.01", "B113": "N133 1.43, N124 1.43, N115 1.47", "N115": "C116 1.46, C114 1.46, B113 1.47"}, "bader_charges_e": {"O105": -1.52, "H109": 0.67, "B113": 2.22, "N115": -1.52, "sum over the atoms from the gas": 0.09}, "gap_eV": {"r²SCAN+rVV10": 3.75, "HSE06-D3(BJ)": 4.57}, "dipole_e_Å": 0.3}, {"state": "the saddle", "is": "a saddle", "energy_eV": -0.33, "lengths_Å": {"H109–N115": 1.02, "B113–O105": 2.19, "O105–H109": 2.25, "B113–N115": 1.6}, "angles_deg": {"O105–H109–N115": 96, "B113–N115–H109": 101, "H109–O105–B113": 55, "N115–B113–O105": 84}, "bonded_neighbours_Å": {"O105": "Si81 1.59", "H109": "N115 1.02", "B113": "N133 1.42, N124 1.42, N115 1.60", "N115": "H109 1.02, C114 1.49, C116 1.49, B113 1.60"}, "bader_charges_e": {"O105": -1.53, "H109": 0.49, "B113": 2.23, "N115": -1.34}, "gap_eV": {"r²SCAN+rVV10": 4.15, "HSE06-D3(BJ)": 4.76}, "dipole_e_Å": 0.96}, {"state": "the path's end", "is": "a minimum", "energy_eV": -0.73, "lengths_Å": {"H109–N115": 1.02, "B113–O105": 1.5, "O105–H109": 2.55, "B113–N115": 1.77}, "bonded_neighbours_Å": {"O105": "B113 1.50, Si81 1.61", "H109": "N115 1.02", "B113": "N133 1.47, N124 1.50, N115 1.77, O105 1.50", "N115": "H109 1.02, C114 1.48, C116 1.48, B113 1.77"}, "bader_charges_e": {"O105": -1.61, "H109": 0.43, "B113": 2.29, "N115": -1.2}, "gap_eV": {"r²SCAN+rVV10": 3.44, "HSE06-D3(BJ)": 4.24}, "dipole_e_Å": 0.54}, {"state": "the surface after the step", "is": "a minimum", "lengths_Å": {"B113–O105": 1.42}, "stiff_vibrations_per_cm": [1319, 1451], "bonded_neighbours_Å": {"O105": "B113 1.42, Si81 1.61", "B113": "N133 1.42, N124 1.42, O105 1.42"}, "bader_charges_e": {"O105": -1.62, "B113": 2.27}, "gap_eV": {"r²SCAN+rVV10": 3.76, "HSE06-D3(BJ)": 4.55}, "band_edges_from_the_vacuum_eV": {"r²SCAN+rVV10": {"highest_filled": -4.99, "lowest_empty": -1.23}, "HSE06-D3(BJ)": {"highest_filled": -5.64, "lowest_empty": -1.09}}, "dipole_e_Å": 0.24}, {"state": "the leaving gas", "is": "a molecule of C₂H₇N", "lengths_Å": {"H109–N115": 1.01}, "bonded_neighbours_Å": {"H109": "N115 1.01", "N115": "H109 1.01, C114 1.45, C116 1.45"}, "bader_charges_e": {"H109": 0.4, "N115": -1.14}, "homo_lumo_gap_eV": {"r²SCAN+rVV10": 5.13, "HSE06-D3(BJ)": 5.61}}]}, "structures": {"about": "Positions in Å of the reacting groups and the atoms that hold them, with the vacuum along +z. The slab is periodic in its plane, so two bonded atoms may be printed a cell apart. The minima and saddles are r²SCAN+rVV10's.", "the path's start": "Si81 5.03 12.18 12.73; O105 4.77 11.26 14.04; H109 4.99 11.52 14.99; B113 5.63 13.11 16.41; C114 5.71 10.75 17.41; N115 5.01 11.80 16.69; C116 3.57 11.62 16.77; H117 5.29 10.63 18.41; H118 5.62 9.78 16.89; H119 6.77 10.99 17.50; H120 3.06 12.40 16.19; H121 3.20 11.66 17.80; H122 3.29 10.64 16.37; C123 3.83 14.58 17.46; N124 4.82 14.29 16.44; C125 4.97 15.37 15.49; H126 4.08 15.51 17.98; H127 2.83 14.70 17.04; H128 3.81 13.78 18.21; H129 5.35 16.30 15.95; H130 4.00 15.61 15.03; H131 5.65 15.09 14.69; C132 7.79 14.36 16.10; N133 7.00 13.15 16.02; C134 7.76 12.05 15.45; H135 8.76 14.14 16.58; H136 8.02 14.77 15.10; H137 7.28 15.12 16.68; H138 8.22 12.36 14.50; H139 8.57 11.73 16.12; H140 7.13 11.18 15.24", "the saddle": "Si81 4.97 12.14 12.79; O105 4.64 11.29 14.09; H109 5.55 9.87 15.58; B113 5.29 11.84 16.11; C114 5.86 9.82 17.60; N115 5.10 10.28 16.41; C116 3.72 9.71 16.41; H117 5.43 10.27 18.49; H118 5.81 8.73 17.67; H119 6.90 10.13 17.50; H120 3.13 10.22 15.66; H121 3.28 9.84 17.40; H122 3.79 8.65 16.17; C123 3.23 12.54 17.47; N124 4.30 12.77 16.53; C125 4.12 14.00 15.78; H126 3.04 13.46 18.04; H127 2.28 12.26 16.99; H128 3.49 11.77 18.20; H129 4.13 14.88 16.44; H130 3.16 14.00 15.25; H131 4.90 14.12 15.03; C132 7.15 13.53 16.23; N133 6.65 12.20 15.93; C134 7.64 11.40 15.24; H135 8.13 13.45 16.73; H136 7.29 14.13 15.33; H137 6.47 14.05 16.90; H138 7.99 11.89 14.33; H139 8.52 11.22 15.88; H140 7.24 10.43 14.94", "the path's end": "Si81 5.08 12.21 12.85; O105 4.86 11.56 14.30; H109 5.58 10.10 16.27; B113 5.22 12.11 15.65; C114 5.06 10.91 18.04; N115 4.81 10.68 16.60; C116 3.57 9.90 16.39; H117 4.30 11.58 18.43; H118 5.04 9.97 18.59; H119 6.04 11.39 18.15; H120 3.40 9.79 15.32; H121 2.72 10.42 16.83; H122 3.66 8.91 16.84; C123 3.01 13.15 16.37; N124 4.42 13.28 16.13; C125 4.69 14.53 15.42; H126 2.59 14.10 16.71; H127 2.43 12.85 15.46; H128 2.78 12.41 17.14; H129 4.39 15.39 16.03; H130 4.13 14.60 14.47; H131 5.75 14.62 15.19; C132 7.27 13.25 16.73; N133 6.67 12.29 15.84; C134 7.64 11.40 15.24; H135 7.92 12.76 17.47; H136 7.92 13.96 16.18; H137 6.50 13.81 17.26; H138 8.33 11.93 14.57; H139 8.25 10.90 16.00; H140 7.14 10.63 14.65"}, "notes_on_the_results": {"doubts": ["Another proposed path, which might be lower, came to nothing in DFT. The path has a hump, at which no saddle was found."]}, "run_times": ["search for the step's paths with the learned potential PET-MAD and D3(BJ) (140 atoms): 6,710 s on 16 vCPUs (AMD EPYC).", "first guesses at the step's saddles with the learned potential PET-MAD and D3(BJ) (140 atoms): 661 s on 16 vCPUs (AMD EPYC).", "searches for saddles and their ends with a learned potential, and not DFT, 3 runs (140 atoms): 16 to 172 s each on one shared H100.", "relaxations with a learned potential, and not DFT, 2 runs (130 to 140 atoms): 38 to 44 s each on one shared H100.", "checks of the proposed structures with the learned potential PET-MAD and D3(BJ), 2 runs (140 atoms): 64 to 348 s each on 8 vCPUs (AMD EPYC).", "search for the lowest product with the learned potential PET-MAD and D3(BJ) (140 atoms): 1,090 s on 16 vCPUs (AMD EPYC).", "single points of a molecule or a capped cluster in HSE06-D3(BJ), ωB97M-V, r²SCAN+rVV10, in a triple-zeta basis, in PySCF, 4 runs (6 to 28 atoms): 24 to 245 s each on 8 vCPUs (AMD EPYC).", "single points of a molecule or a capped cluster in HSE06-D3(BJ), ωB97M-V, r²SCAN+rVV10, in a triple-zeta basis, in PySCF, 3 runs (34 atoms): 239 to 311 s each on 16 vCPUs (Intel Xeon)."]}